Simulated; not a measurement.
{"formula": "Sc2Ni6Si", "space_group": "C2/m", "property": "plasma frequency and Fermi velocity", "method": {"name": "r²SCAN", "program": "The DFT code and BoltzTraP2 26.3.1", "known_error": "In our tests on 28 metals, its plasma frequencies missed the measured ones by 13% in the median and were mostly too high, most of all in the magnets Fe and FeSn, at 1.7 and 2.6 times the measured."}, "notes": ["BoltzTraP2 interpolated the bands from 1340 irreducible k-points. The sums over the Fermi surface are at 300 K, without spin–orbit coupling. The plasma frequency is Drude's, unscreened. All electrons are taken to have one mean free path λ, which isn't calculated. Correlations that make electrons heavier are left out."], "values": {"plasma_frequency_eV": 3.19, "rms_fermi_velocity_1e5_m_per_s": 3.31, "resistivity_times_mean_free_path_1e-16_ohm_m2": 17.2, "lowest_plasma_frequency_eV": 2.48, "highest_plasma_frequency_eV": 3.86, "resistivity_times_mean_free_path_along_best_axis_1e-16_ohm_m2": 12.6, "resistivity_times_mean_free_path_along_worst_axis_1e-16_ohm_m2": 26.2}, "structure": {"cell": {"a": 8.546, "b": 5.029, "c": 5.528, "beta": 103.28}, "sites": [["Sc", "4i", 0.3532, 0, 0.1469], ["Ni", "4i", 0.1234, 0, 0.6849], ["Ni", "8j", 0.1314, 0.2597, 0.3263], ["Si", "2a", 0, 0, 0]], "relaxed_in": "r²SCAN", "starting_structure": "a calculated one from the Alexandria database"}, "ground_state": {"method": "r²SCAN", "program": "dft", "energy_above_hull_meV_per_atom": 37, "magnetic_order": "none"}, "notes_on_the_results": {"notes": ["The plasma frequency is 3.86 eV at 6° from the normal to the ab plane, 3.08 at 6° from a and 2.48 along b, with a root mean square of 3.19. On their own k-mesh, these sums have 0.46 states per eV and atom at the Fermi level.", "The resistivity times λ is 12.6 × 10⁻¹⁶ Ω m² at 8° from the normal to the ab plane, 17.7 at 8° from a and 26.2 along b, with a harmonic mean of 17.2."]}, "run_times": {"this_property": ["r²SCAN single point with band energies, 6 runs (9 atoms, 384 k-points): from 13 s (bands at 320 k-points) to 24 s (bands at 670 k-points) on 16 vCPUs (AMD EPYC), summing to 96 s.", "BoltzTraP2, band interpolation and Boltzmann transport, 3 runs (9 atoms, 6 bands): from 4 s (179 irreducible k-points) to 12 s (1,340 irreducible k-points) on 4 vCPUs (AMD EPYC), summing to 20 s.", "Together these used 27 vCPU-minutes."]}}